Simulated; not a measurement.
{"formula": "Co4ZnSi3", "space_group": "R3", "property": "relaxed structure and formation energy", "method": {"name": "r²SCAN", "program": "dft", "known_error": "On magnetic metals in our tests, it missed measured formation enthalpies by 0.08 eV per atom and volumes by 2% on average. Its competing phases and elements may have used any of our builds. Put on one zero, their energies agreed within 0.13 meV per atom in nine of ten, but about one magnetic run in fifty ended in another state."}, "notes": ["A learned potential took the relaxation's first steps, and DFT finished it. No distortion of lower symmetry was looked for, except any that an order of spins or orbitals brings, so the crystal may be unstable against one.", "The hull is built from a list of measured and predicted phases of these elements, in the same method. Most of those were relaxed by a learned potential and then loosely by DFT, which in a few left the potential's cell as it was.", "In our tests the cohesive energies of 22 transition metals missed by 0.4 eV per atom on average, and a compound carries its elements' errors in proportion.", "The states at the Fermi level are averaged over about 0.1 eV.", "A label such as Co1 counts that element's sites, in the structure's order.", "The formation energy is relative to ferromagnetic fcc Co (lower in r²SCAN than its usual form), hcp Zn and diamond Si.", "Our list of phases has no other structure of this formula, so none was compared.", "r²SCAN puts the magnetic metals Cr, Fe and Co too low in energy beside many of their compounds, so one that has been made can seem unstable, most of all where that element is among its competing phases. In our tests, the formation energies of CoSb, Co₂P, Zr₂Co, HfCo₂, FeGe, FeSi and Cr₃Si lay about 0.1 to 0.2 eV per atom above measured ones, but those of Pt's alloys with Cr or Fe (CrPt₃, FePt, FePt₃ and Fe₃Pt) lay about as far below.", "r²SCAN can give a metal moments that are too large, or that the real one lacks, and can choose the wrong order."], "values": {"formation_energy_eV_per_atom": -0.345, "energy_above_hull_meV_per_atom": 31, "cohesive_energy_eV_per_atom": 4.64, "band_gap_eV": 0.0, "states_at_fermi_level_per_eV_per_atom": 0.21, "unenhanced_sommerfeld_coefficient_mJ_per_K2_per_mol_of_atoms": 0.49, "density_g_per_cm3": 7.29, "volume_Å3_per_atom": 10.97, "magnetic_order": "ferromagnetic", "kind_of_order_is_decided_in_this_method": true, "net_moment_μB_per_formula_unit": 2.16, "dimensions_of_bonding": 3, "is_polar": true, "nearest_neighbours_Å": {"Co–Si": 2.26, "Co–Zn": 2.38}, "neighbours": {"Co1": "6 Si (3 at 2.31 and 3 at 2.45 Å), 1 Zn at 2.38 Å and 6 Co (3 at 2.64 and 3 at 2.81 Å)", "Co2": "5 Si at 2.26 to 2.49 Å, 2 Zn at 2.39 and 2.46 Å and 6 Co at 2.64 to 2.81 Å", "Zn": "7 Co (1 at 2.38, 3 at 2.39 and 3 at 2.46 Å) and 6 Si (3 at 2.72 and 3 at 2.73 Å)", "Si": "7 Co at 2.26 to 2.49 Å and 2 Zn at 2.72 and 2.73 Å"}, "shortest_distances_of_other_pairs_Å": {"Si–Si": 2.78}, "lowest_mixture_of_other_formulas": [{"formula": "CoSi", "space_group": "P2_13", "share_of_atoms": 0.5, "formation_energy_eV_per_atom": -0.479, "structure_is_from": "the Materials Project"}, {"formula": "Co2ZnSi", "space_group": "P4/mmm", "share_of_atoms": 0.5, "formation_energy_eV_per_atom": -0.272, "structure_is_from": "Alexandria"}], "energy_above_that_mixture_meV_per_atom": 31}, "structure": {"cell": {"a": 6.229, "c": 7.838}, "sites": [["Co", "3a", 0, 0, 0], ["Co", "9b", 0.0129, 0.2571, 0.466], ["Zn", "3a", 0, 0, 0.6966], ["Si", "9b", 0.1005, 0.7102, 0.9038]], "relaxed_in": "r²SCAN", "before_relaxation": {"source": "a calculated one, made by putting other elements into a structure from the Materials Project or the Crystallography Open Database and relaxing it with the learned potential PET-OMat", "space_group": "R3", "cell": {"a": 6.265, "c": 7.925}, "sites": [["Co", "3a", 0, 0, 0], ["Co", "9b", 0.013, 0.2547, 0.4627], ["Zn", "3a", 0, 0, 0.696], ["Si", "9b", 0.1016, 0.7117, 0.9004]]}}, "notes_on_the_results": {"notes": ["It has no gap, as the valence and conduction bands overlap, by at least 0.57 eV."]}, "run_times": {"relaxation_and_ground_state": ["r²SCAN single point, 7 runs: from 10 s (8 atoms, 108 k-points, spin-polarised) to 1.7 min (16 atoms, 216 k-points, spin-polarised, light settings) on 4 vCPUs (Intel Xeon), summing to 4.7 min.", "r²SCAN single point (16 atoms, 6×6×6 k-mesh, spin-polarised, light settings): 4 s on one H100 GPU.", "r²SCAN single point (16 atoms, 504 k-points, spin-polarised): 44 s on 16 vCPUs (AMD EPYC).", "r²SCAN relaxation, 2 runs (spin-polarised, 5 steps): 14 s (8 atoms, 432 k-points) and 72 s (16 atoms, 216 k-points) on 16 vCPUs.", "r²SCAN single point, 2 runs (8 atoms, 432 k-points, spin-polarised, light settings): 48 s to 2.7 min each on 4 vCPUs (Intel Xeon).", "r²SCAN single point, 3 runs (16 atoms, spin-polarised, light settings): from 91 s to 12 min (both of those: 216 k-points) on 16 vCPUs (AMD EPYC), summing to 15 min.", "r²SCAN single point, with its SCF unconverged (16 atoms, 6×6×6 k-mesh, spin-polarised, light settings): 20 min on 4 vCPUs (Intel Xeon Platinum 8259CL).", "r²SCAN single point with band energies, 3 runs (8 atoms, 1,024 k-points, spin-polarised): from 39 s (bands at 468 k-points) to 50 s (bands at 833 k-points) on 16 vCPUs, summing to 2.1 min.", "r²SCAN single point with band energies, 3 runs (8 atoms, 1,024 k-points, spin-polarised): from 45 s (bands at 30 k-points) to 66 s (bands at 32 k-points) on 4 vCPUs, summing to 2.8 min.", "Together these used 7.3 vCPU-hours and 4 s of an H100."]}}